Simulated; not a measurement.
{"formula": "Rb2AgCeBr6", "space_group": "P2_1/c", "property": "magnetic ground state among collinear orders", "method": {"name": "r²SCAN+U (U = 1 eV on Ce)", "program": "dft", "known_error": "On oxides and halides of Ce and uranium we have tested it on only two measured magnets, which are too few to give its error."}, "notes": ["The moments are spins alone, and a site's is that within a sphere whose radius is about 0.4 of its atom's shortest bond.", "The electrons with a U may settle in several states, and this is the lowest that a search found in this cell. The moment on Ce is the spin alone, without the orbital moment, which opposes the spin and is usually larger.", "In our tests on UO₂, CeO₂ and CeF₃, the gap in r²SCAN+U was about 1 to 3 eV too narrow (against the measured gaps in Chen and Kaltsoyannis, J. Phys. Chem. C 126, 11426, 2022; Lukens et al., Chemical Science, 2023; and Itoh et al., Journal of Luminescence, 2009)."], "caution": "Some of these results are doubtful; see the notes after them.", "structure": {"cell": {"a": 7.779, "b": 8.15, "c": 13.534, "beta": 124.31}, "sites": [["Rb", "4e", 0.2252, 0.0707, 0.7484], ["Ag", "2a", 0, 0, 0], ["Ce", "2d", 0.5, 0, 0.5], ["Br", "4e", 0.1528, 0.2002, 0.4566], ["Br", "4e", 0.2613, 0.701, 0.4588], ["Br", "4e", 0.3312, 0.0147, 0.2461]], "relaxed_in": "r²SCAN+U (U = 1 eV on Ce)", "starting_structure": "a calculated one from the Alexandria database"}, "values": {"magnetic_order": "ferromagnetic", "kind_of_order_is_decided_in_this_method": false, "net_moment_μB_per_formula_unit": 1.0, "magnetisation_T": 0.033, "site_moments_μB": {"Ce": 1.01}, "list_of_orders": [{"order": "spins opposed in none of the Ce–Ce pairs at 7.78 Å and all at 7.90 Å", "energy_meV_per_magnetic_atom": -0.1}, {"order": "spins opposed in all of the Ce–Ce pairs at 7.78 Å and half at 7.90 Å", "energy_meV_per_magnetic_atom": -0.1}, {"order": "spins opposed in all of the Ce–Ce pairs at 7.78 Å and all at 7.90 Å", "energy_meV_per_magnetic_atom": -0.1}, {"order": "spins opposed in all of the Ce–Ce pairs at 7.78 Å and none at 7.90 Å", "energy_meV_per_magnetic_atom": -0.1}, {"order": "parallel spins", "energy_meV_per_magnetic_atom": 0}]}, "ground_state": {"method": "r²SCAN+U", "program": "dft", "energy_above_hull_meV_per_atom": 23}, "notes_on_the_results": {"notes": ["By their coarse meshes of k-points, the list's energies can be several meV off.", "The magnetic order is undecided, since the lowest states are too close to rank with confidence. One of them has opposed spins and no net moment, and the values are for another. The spins lie 7.8 Å or more apart and hardly couple, so they would be paramagnetic at all but the lowest temperatures.", "No state is clearly lower than this one, of those found from seven collinear starts. The list's distances and energies, per Ce, are from rougher runs with fewer k-points, on the structure relaxed from parallel spins. With the full k-points, and relaxed only where that promised a gain, the best other state lies 0.1 meV per Ce lower. That is so slight that parallel spins are shown by convention. The list leaves out further states, from 0.0 up."]}}